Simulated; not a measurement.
{"fragment": "CH2CHC(O)CHCHCCH", "formula": "C7H6O", "face": "Mo(110)", "about": "Part of a network of reactions for the thermal atomic layer deposition of Mo on itself. The slab was cut from the crystal at rev-vdW-DF2's lattice (a = 3.149 Å), and is 6.7 Å thick, with its lowest 50% of atoms held. In rev-vdW-DF2's tests of this slab with Cl, CO and an adatom, a finer k-mesh than the energies' moved an energy of adsorption by up to 0.03 eV (1.5%), a wider cell (where the site was the same) by 0.02 eV (0.8%), and more held layers by 0.02 eV (0.9%), where the percentages are of those energies' mean size. ", "method": "Plane-wave PAW DFT. rev-vdW-DF2 made the structures and vibrations, from starts that learned potentials proposed, and r²SCAN+rVV10, optB88-vdW and RPBE are single points on those structures. optB88-vdW is close kin to rev-vdW-DF2, so their agreement shows little, and RPBE has no dispersion, so it binds large fragments too weakly. A star marks what is adsorbed. Each fragment is alone in its cell on a clean face, where a film that grows is crowded and rough. Energies are electronic, with no zero-point energy unless they say so. The slab is Mo64, with its lowest 32 atoms held, in a cell of 1.12 nm² by 22.5 Å, with a dipole correction. Its k-mesh is 2×2 shifted for structures and 3×3 for energies, which are extrapolated from a Gaussian smearing of 0.2 eV. Each energy had a search for lower electronic states. rev-vdW-DF2's also tested for a magnet, and the other methods have spin only where it found one. Free molecules and solids were relaxed in rev-vdW-DF2 too, in cells and meshes of their own, and each method has one cutoff for them and the slab. Atoms count as bonded within 1.22 times the sum of their covalent radii plus 0.1 Å, and hollows of different stacking aren't told apart. Wavenumbers are with the slab held still, so by the reduced mass the stretch of a bond to one of its atoms is too low, by up to about half where that atom is much the lighter.", "search": "The learned potential PET-MAD relaxed 112 starts, which were made by docking it at random sites. It then tried 96 changes to the lowest. Another learned potential relaxed 144 more starts. DFT relaxed 5 of the proposed structures.", "known_errors": ["Against 9 binding energies of H, O and small molecules on Ru, Rh and Ir, derived from measurements, the mean absolute error was 0.33 eV (29% of the mean size) in rev-vdW-DF2, 0.49 (43%) in r²SCAN+rVV10, 0.33 (29%) in optB88-vdW and 0.29 (25%) in RPBE. In rev-vdW-DF2, all of them were too strong. RPBE's error is mostly that of NH₃ and two alkanes, which it binds too weakly or not at all. In rev-vdW-DF2, 7 differences between them of over 0.2 eV (0.61 on average) were 25% off, and 100% had the right sign. So rev-vdW-DF2 missed our pass mark (0.2 eV and 25%, with differences under 50% off and 85% right in sign). Trends between faces are barely tested. No measured case had a halogen, a precursor or a large ligand, or was on Mo or a compound.", "A random 75 early fragments were searched again, about three times as hard and from another seed. In rev-vdW-DF2 that found a state over 0.1 eV lower (3% of a mean formation energy) in 6 of them, by at most 0.8 eV. The larger ones among them had had about 50 to 65 starts on PET-MAD, where later ones have 112."], "first_starts_that_became_something_else_on_PET-MAD": {"cyclo[C(O)CH(CH2)CHCCHCH]*": 1, "CH2CHC(O)CH(C)CHC* + H*": 1, "cyclo[C(CCH)CH2CHC(O)CH]* + H*": 1, "CHCHC(O)CHCHCCH* + H*": 1}, "adsorption_energy_eV": {"reaction": "CH2CHC(O)CHCHCCH(g) → CH2CHC(O)CHCHCCH*", "rev-vdW-DF2": -7.27, "r²SCAN+rVV10": -7.98, "optB88-vdW": -6.94, "RPBE": -4.89, "range": "3.09 eV, 46% of their mean size (1.04 eV without RPBE)", "signs": "agree"}, "formation_energy_eV": {"reaction": "7 CH4(g) + H2O(g) → CH2CHC(O)CHCHCCH* + 12 H2(g)", "rev-vdW-DF2": 4.32, "r²SCAN+rVV10": 4.94, "optB88-vdW": 4.45, "RPBE": 7.38, "range": "3.06 eV, 58% of their mean size (0.62 eV without RPBE)", "signs": "agree"}, "desorption": {"about": "Whole, by detailed balance with an ideal gas, assuming that every collision sticks with no barrier, on 15 sites a nm². It may react sooner. The adsorbate's atoms vibrate harmonically on a rigid slab, with imaginary modes and those under 50 cm⁻¹ raised to that, which understates the entropy of what is loosely bound.", "°C": [200, 300, 400], "rev-vdW-DF2_zero_point_change_on_adsorbing_eV": -0.05, "free_energy_of_adsorption_at_10_Pa_eV": {"rev-vdW-DF2": [-5.66, -5.3, -4.94], "r²SCAN+rVV10": [-6.36, -6.0, -5.65], "optB88-vdW": [-5.32, -4.96, -4.6], "RPBE": [-3.27, -2.91, -2.55]}, "log10_rate_constant_per_s": {"rev-vdW-DF2": [-56.4, -42.7, -33.2], "r²SCAN+rVV10": [-63.8, -48.9, -38.5], "optB88-vdW": [-52.8, -39.8, -30.7], "RPBE": [-30.9, -21.7, -15.3], "range": [32.9, 27.2, 23.2], "range_without_RPBE": [11.0, 9.1, 7.8]}}, "in_rev-vdW-DF2": {"bonded": "C to 3 Mo (×2); C to 2 Mo (×3); C to 1 Mo (×2); O to 2 Mo", "bonds_to_the_slab_Å": {"C1–Mo(s)": [2.19, 2.26, 2.33], "C3–Mo(s)": [2.21, 2.21, 2.28], "C4–Mo(s)": [2.5, 2.56], "C6–Mo(s)": [2.47, 2.47], "C8–Mo(s)": [2.28], "O9–Mo(s)": [2.08, 2.36], "C10–Mo(s)": [2.48], "C12–Mo(s)": [2.24, 2.61]}, "own_bonds_Å": {"C1–C3": 1.44, "C3–C4": 1.44, "C4–C6": 1.51, "C6–C8": 1.46, "C8–O9": 1.37, "C8–C10": 1.42, "C10–C12": 1.47}, "bader_charge_e": -2.58, "bader_charges_e": {"C1": -0.62, "C3": -0.57, "C4": -0.18, "C6": -0.25, "C8": 0.38, "O9": -1.1, "C10": -0.16, "C12": -0.34}, "work_function_eV": {"clean": 4.84, "with_it": 4.23}, "d_band_centre_of_the_bonded_atoms_when_clean_eV": -0.21, "largest_move_of_a_slab_atom_Å": 0.16, "wavenumbers_cm-1": "131 143 183 264 287 301 306 337 390 403 417 445 453 456 515 529 581 652 660 720 770 801 847 922 936 975 1025 1045 1092 1139 1193 1229 1276 1283 1365 1405 2868 2916 2955 2985 2992 3082", "poses_and_their_eV_above_it_on_the_structures_mesh": [["C to 3 Mo (×2); C to 2 Mo (×3); C to 1 Mo (×2); O to 2 Mo", 0.0], ["C to 3 Mo (×2); C to 1 Mo (×4); O to 2 Mo; C to 2 Mo", 0.1], ["C to 3 Mo (×2); C to 1 Mo (×4); O to 2 Mo; C to 2 Mo", 0.13], ["C to 3 Mo (×2); C to 1 Mo (×4); O to 3 Mo; C to 2 Mo", 0.18], ["C to 3 Mo (×3); C to 1 Mo (×4); O to 2 Mo", 0.25]], "structure_Å": "C1 0.00 0.00 1.58; H2 -0.31 0.41 2.56; C3 1.23 -0.75 1.54; C4 2.51 -0.31 2.06; H5 2.54 0.52 2.77; C6 3.68 -1.26 2.03; H7 3.54 -2.18 2.62; C8 5.03 -0.72 2.07; O9 5.23 0.61 1.78; C10 6.21 -1.50 2.27; H11 6.14 -2.46 2.78; C12 7.50 -0.82 2.13; H13 7.52 0.24 2.45; H14 8.37 -1.33 2.58; Mo(s) -0.27 -1.70 0.12; Mo(s) -1.28 0.87 0.03; Mo(s) 1.55 0.89 0.08; Mo(s) 2.40 -1.82 0.00; Mo(s) 5.07 -1.83 0.08; Mo(s) 4.18 0.99 0.03; Mo(s) 6.92 0.80 0.15; Mo(s) 7.85 -1.75 0.12"}, "run_times": ["a search for a fragment's poses with the learned potential PET-MAD (78 atoms): 403 s on 16 vCPUs (Intel Xeon).", "relaxations with a learned potential, and not DFT (78 atoms): 24 s on one shared H100.", "rev-vdW-DF2 relaxation of a slab, 6 runs (64 to 78 atoms): 29 to 237 s each on 16 vCPUs (AMD EPYC, Intel Xeon).", "rev-vdW-DF2 single point on a slab, with a search for lower electronic states, 4 runs (64 to 78 atoms): 19 to 802 s each on 16 vCPUs (AMD EPYC, Intel Xeon).", "r²SCAN+rVV10 single point on a slab, with a search for lower electronic states, 2 runs (64 to 78 atoms): 123 to 162 s each on 16 vCPUs (AMD EPYC).", "optB88-vdW single point on a slab, with a search for lower electronic states, 2 runs (64 to 78 atoms): 37 to 58 s each on 16 vCPUs (AMD EPYC).", "RPBE single point on a slab, with a search for lower electronic states, 2 runs (64 to 78 atoms): 32 to 140 s each on 16 vCPUs (AMD EPYC, Intel Xeon).", "rev-vdW-DF2 force constants of an adsorbate by finite differences in the DFT code, 3 runs (78 atoms): 361 to 494 s each on 16 vCPUs (AMD EPYC)."]}